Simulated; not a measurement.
{"formula": "Sc5Cu2Ga5", "space_group": "C2/m", "property": "Bader charges", "method": {"name": "r²SCAN, with Bader's analysis of the density", "program": "our DFT code", "known_error": "In our tests on over 100 crystals, our DFT code's and VASP's mean charges of an element differed by 0.01 e in the median, and by about 0.3 e at most, in perchlorates, where our DFT code's match a calculation with all the electrons."}, "notes": ["Sites are numbered by element in the order of the structure's list, and are given only where an element's atoms differ by 0.05 e or more.", "A Bader charge is not an oxidation state: in a salt it's usually smaller, and in an alloy it also counts how the atoms share the space.", "Our own script averages the atoms' charges, and gives any maximum of the density on a bond between two like atoms of a non-metal or metalloid to those atoms.", "Electrons between the atoms, as in an electride, count as an atom's unless the density has a maximum there."], "values": {"mean_charges_e": {"Sc": 1.47, "Cu": -0.81, "Ga": -1.14}, "charges_of_unlike_sites_e": {"Ga1": -0.79, "Ga2": -1.26, "Ga3": -1.2}, "mean_basin_volumes_Å3": {"Sc": 12.2, "Cu": 17.8, "Ga": 23.4}}, "structure": {"cell": {"a": 14.48, "b": 4.229, "c": 8.74, "beta": 127.08}, "sites": [["Sc", "2a", 0, 0, 0], ["Sc", "4i", 0.1434, 0, 0.452], ["Sc", "4i", 0.1455, 0, 0.8352], ["Cu", "4i", 0.3396, 0, 0.8356], ["Ga", "2d", 0, 0.5, 0.5], ["Ga", "4i", 0.264, 0, 0.2643], ["Ga", "4i", 0.498, 0, 0.1994]], "relaxed_in": "r²SCAN", "starting_structure": "a calculated one from the Alexandria database"}, "ground_state": {"method": "r²SCAN", "program": "our DFT code", "energy_above_hull_meV_per_atom": 32, "magnetic_order": "none"}, "run_times": {"this_property": ["Our DFT code, r²SCAN single point with Bader charges (12 atoms, 432 k-points): 25 s on 16 vCPUs (Intel Xeon)."]}}